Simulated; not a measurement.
{"formula": "Ti2Sn", "space_group": "Cmcm", "property": "orbital make-up of the electronic states", "method": {"name": "r²SCAN, with Löwdin's projections of the states", "program": "our DFT code", "known_error": "In our tests on 61 crystals, our DFT code and VASP agreed within 0.05 eV on a centre and 1 point on a share nine times in ten, but another choice of orbitals often changes a share by 10 to 60% of itself, and typically moves a centre by 0.1 eV, or by 0.3 for an early metal's d and 0.7 for a metal's p."}, "notes": ["Our DFT code projects the states on free atoms' orbitals, made orthogonal by Löwdin's method, and our own script averages over energy, so counts and shares are approximate.", "A shell's centre is the mean energy of the middle 80% of its filled states, over all its element's atoms, and its marks are the means around their 10% and 90% points. Its count includes its share of the bonds, so a formally empty shell has one too.", "Energies are from the Fermi level, and states are counted down to −17 eV. A shell may have gaps between its marks, so its centre is a mean and needn't be a level. Weight in a distant band can pull a mark far out, and the centre too.", "Densities of states are of both spins, and are converged to about 5%, except beside narrow peaks and in dips. Those at the Fermi level are averaged over about 0.1 eV, so beside a steep edge they take in its tail.", "The rest of the states lies in shells that aren't named, such as most elements' outer s, or in no orbital, as between the atoms. Most metals' empty p shells aren't projected on, so their neighbours' counts and shares take in part of that weight.", "These states are calculated without spin–orbit coupling, which would split Sn 5p.", "The remaining notes are on the crystal's structure and ground state.", "r²SCAN can give a metal moments that are too large, or that the real one lacks, and can choose the wrong order."], "values": {"filled_shells": {"Ti 3d": {"electrons_per_atom": 3.0, "centre_eV": -1.44, "lower_mark_eV": -3.9, "upper_mark_eV": -0.4}, "Sn 5s": {"electrons_per_atom": 1.4, "centre_eV": -8.16, "lower_mark_eV": -9.5, "upper_mark_eV": -5.1}, "Sn 5p": {"electrons_per_atom": 3.2, "centre_eV": -3.07, "lower_mark_eV": -5.3, "upper_mark_eV": -1.2}}, "states_at_the_fermi_level_per_eV_per_atom": 0.67, "mean_states_per_eV_per_atom_in_ranges_from_the_fermi_level": {"−1.5 to 0 eV": 1.01, "−0.3 to 0 eV": 0.59, "0 to 0.3 eV": 0.77, "0 to 1.5 eV": 1.02}, "shares_at_the_fermi_level_percent": {"Ti 3d": 88, "Sn 5p": 5, "the rest": 7}, "states_at_the_fermi_level_per_eV_per_atom_of_its_element": {"Ti 3d": 0.88, "Sn 5s": 0.004, "Sn 5p": 0.098}}, "structure": {"cell": {"a": 3.626, "b": 13.944, "c": 4.416}, "sites": [["Ti", "4c", 0, 0.0697, 0.25], ["Ti", "4c", 0, 0.739, 0.25], ["Sn", "4c", 0, 0.3979, 0.25]], "relaxed_in": "r²SCAN", "starting_structure": "a calculated one from the Open Quantum Materials Database"}, "ground_state": {"method": "r²SCAN", "program": "our DFT code", "energy_above_hull_meV_per_atom": 26, "magnetic_order": "ferrimagnetic"}, "notes_on_the_results": {"notes": ["Within 1.5 eV of the Fermi level the density of states, per eV and atom and averaged over about 0.1 eV, is highest (1.55) at −1.20 eV. It stays above half of that from −1.68 to −0.48 eV, which reaches beyond those 1.5 eV. Within 1.5 eV of the Fermi level it is lowest (0.56) at −0.25 eV.", "The remaining notes are on the crystal's structure and ground state.", "The crystal lies 26 meV per atom above another structure of this formula, a measured one (COD 1527932) in space group P6_3/mmc."]}, "run_times": {"this_property": ["Our DFT code, r²SCAN single point with density of states (6 atoms, 800 k-points, 5,415-point k-mesh for the density of states, spin-polarised): 64 s on 16 vCPUs (Intel Xeon)."]}}